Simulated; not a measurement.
{"formula": "HfZrNb14", "space_group": "Cmmm", "property": "optical response and colour of a metal", "method": {"name": "r²SCAN", "program": "dft", "known_error": "In our tests on 21 metals, its reflectance near 633 nm missed the measured one by 4 percentage points in the median, but by 19 to 28 in copper, TiN and AuAl₂, and in an earlier test by 38 in VN."}, "notes": ["The spectrum is that of independent particles, without local fields or spin–orbit coupling. The free electrons' damping isn't calculated, but taken as 0.1 eV. The transitions between bands are smeared by 0.1 eV, and their lifetimes, which would smooth peaks and dips, are left out.", "A reflectance is a flat surface's at normal incidence, and the colour is that of its mirror reflection in daylight. They and ε are means over polarisations. The film is free-standing and has that mean ε, and the sunlight is AM1.5G. The sphere is far smaller than the wavelength, and a value for a range is a mean over photon energy.", "The lowest plasmon is taken as the first energy at which ε₁ rises through zero with an ε₂ under 2, or under 5 if that zero is sharp. The strongest peak of energy loss can lie far higher. Over 8 eV ε₁ often grazes zero, so the plasmon can be many eV wide, and another zero could have counted. Its energy hasn't been tested against measurement."], "values": {"unscreened_plasma_energy_of_free_electrons_eV": 6.3, "least_unscreened_plasma_energy_over_polarisations_eV": 5.59, "polarisation_of_plasmon_and_onset": "along a", "lowest_plasmon_eV": 10.37, "interband_onset_eV": null, "reflectance_percent": {"450 nm": 53, "550 nm": 53, "633 nm": 58, "650 nm": 61}, "permittivity_at_633_nm": {"ε1": -5.7, "ε2": 15}, "interband_ε2": {"0.5 eV": 126, "0.75 eV": 58, "1 eV": 30, "1.25 eV": 21, "1.5 eV": 17, "2 eV": 14, "3 eV": 18, "5 eV": 17}, "plasmonic_quality_−ε1/ε2_at_633_nm": 0.39, "colour_CIELAB": {"L*": 78, "a*": 3, "b*": 1, "C*": 3}, "sunlight_absorbed_by_an_opaque_piece_percent": 30, "daylight_through_a_10_nm_film_percent": 26, "width_of_hyperbolic_range_eV": 0.0, "absorption_of_a_small_sphere_in_water_um2_per_um3": {"400 to 700 nm": 15, "700 to 1350 nm": 3.4}, "mean_interband_ε2_from_800_to_2500_nm": 43}, "structure": {"cell": {"a": 6.664, "b": 9.621, "c": 9.252}, "sites": [["Hf", "2a", 0, 0, 0], ["Zr", "2b", 0.5, 0, 0], ["Nb", "2c", 0.5, 0, 0.5], ["Nb", "2d", 0, 0, 0.5], ["Nb", "4e", 0.25, 0.25, 0], ["Nb", "4f", 0.25, 0.25, 0.5], ["Nb", "8n", 0, 0.2488, 0.2489], ["Nb", "8o", 0.2502, 0, 0.2652]], "relaxed_in": "r²SCAN", "starting_structure": "a calculated one from the Alexandria database"}, "ground_state": {"method": "r²SCAN", "program": "dft", "energy_above_hull_meV_per_atom": 41, "magnetic_order": "none"}, "notes_on_the_results": {"notes": ["The free electrons' plasma energy is 6.30 eV (7.3 along a, 5.9 along b and 5.6 along c). The plasmon is given for light polarised along a, where the crystal conducts best. That polarisation's ε₁ first rises through zero at 3.74 eV, but with an ε₂ of 15 that is too damped to count as a plasmon. The lowest zero that is sharp, or has little loss, is the plasmon at 10.37 eV.", "Up to 8 eV, the mean ε₂ of the transitions between bands has local peaks of 18 at 2.7 eV and 20 at 4.6 eV. For light polarised along a, the ε₂ of the transitions between bands is already over 1 at 0.3 eV, the lowest energy that is looked at, so no onset is given. A clear window, in which it stays under 1 just above the plasmon, is looked for only where the plasmon lies under 5 eV.", "At 633 nm, depending on the polarisation, it reflects 57% along a, 61% along b and 57% along c, a contrast of 4 points.", "The absorption of a small sphere of it in water has no strong, clear peak between 0.5 and 5 eV. The sphere's plasmon needs ε₁ near −3.5 and a small ε₂.", "From 2.32 eV to 2.66 eV, ε₁ is negative for one polarisation and positive for another, and that is the widest of several such stretches. But to count as hyperbolic it has to be larger in size than ε₂ in both, and no such range is 0.05 eV wide. Within that stretch it comes nearest at 2.52 eV, where ε is −0.69 + 18i along a, 0.39 + 16i along b and 0.24 + 20i along c."]}, "run_times": {"this_property": ["r²SCAN single point with independent-particle optics (16 atoms, 240 k-points, 120-point k-mesh for the optics, 282 bands, k·p interpolation between the k-points): 2.6 min on 16 vCPUs (Intel Xeon)."]}}